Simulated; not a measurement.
{"formula": "Ba4Fe3O10", "space_group": "Cmce", "property": "refractive index and optical absorption", "method": {"name": "r²SCAN+U by independent particles, moved to HSE06's gap, without excitons, local fields, phonons or spin–orbit coupling", "program": "dft", "known_error": "We have no test on magnets, and in our tests on 54 other crystals with direct gaps over 1.2 eV, it missed the refractive index measured below the gap by 3% on average."}, "notes": ["In a magnet one shift for all transitions is crude, and those within an ion's own shell, which colour many such crystals, are missing.", "The onsets share the error of HSE06's gap. In our tests on 44 magnetic insulators of 3d metals, HSE06 missed the measured gap, mostly an edge of absorption, by 0.7 eV on average, and was usually too wide.", "The remaining notes are on the crystal's structure and ground state.", "In our tests on oxides, the gap in r²SCAN with a U missed measured ones by 0.5 eV on average, and was about as often too wide as too narrow.", "r²SCAN+U can choose the wrong magnetic order, or give one to a crystal that really has none."], "caution": "Some of these results are doubtful; see the notes after them.", "values": {"refractive_index_at_long_wavelengths": 2.95, "electronic_permittivity": 8.8, "refractive_index_at_589_nm": 2.25, "refractive_index_at_589_nm_by_polarisation": {"along a": 1.62, "along b": 3.51, "along c": 1.61}, "birefringence_at_long_wavelengths": 0.585, "birefringence_at_589_nm": 1.898, "abbe_number": null, "onset_of_direct_absorption_at_1_per_μm_eV": 1.02, "onset_above_band_gap_eV": 0.01, "onset_of_direct_absorption_at_10_per_μm_eV": 1.08, "direct_absorption_at_589_nm_per_μm": 16, "efficiency_of_an_ideal_solar_cell_0.5_μm_thick_by_direct_absorption_percent": 30.9}, "structure": {"cell": {"a": 5.729, "b": 13.098, "c": 12.891}, "sites": [["Ba", "8f", 0, 0.0355, 0.361], ["Ba", "8f", 0, 0.2422, 0.1074], ["Fe", "4a", 0, 0, 0], ["Fe", "8f", 0, 0.1262, 0.8469], ["O", "8e", 0.25, 0.3774, 0.25], ["O", "8f", 0, 0.0287, 0.1467], ["O", "8f", 0, 0.2356, 0.3551], ["O", "16g", 0.22, 0.1017, 0.9685]], "relaxed_in": "r²SCAN+U (U = 2.5 eV on Fe)", "starting_structure": "a guess, made by putting other elements into another crystal's structure, and relaxing or resizing it with learned potentials"}, "ground_state": {"method": "r²SCAN+U", "program": "dft", "energy_above_hull_meV_per_atom": 13, "magnetic_order": "ferrimagnetic", "kind_of_order_is_decided_in_this_method": false}, "notes_on_the_results": {"notes": ["Every transition is moved up by 0.32 eV, which makes the least direct gap 1.01 eV, as in HSE06. That is also its band gap, to within 0.02 eV. The spectrum's run in the DFT code moved the transitions up by 0.21 eV, and our own script moved them from there to HSE06's direct gap, keeping their dipoles and finding the change in ε₁ by the Kramers–Kronig relation.", "The transition across r²SCAN+U's least direct gap, at Γ, is weak: its Kane energy 2|p|²/m is 0.09 eV, as a mean over polarisations (0.00 along a, 0.00 along b and 0.28 along c). The first transition at that point whose mean Kane energy is 1 eV or more lies 2.20 eV higher. But absorption is strong just above that gap, so the transition across the least direct gap doesn't describe the edge.", "The polarisations' onsets lie close together: their spread, from where one reaches 1 per μm to where all do, is 0.03 eV.", "Up to 8 eV, the mean ε₂, smoothed by 0.1 eV, has peaks of 16 at 1.2 eV, 3.8 at 1.8 eV, 5.7 at 4.0 eV and 3.5 at 6.5 eV.", "Light of 589 nm lies above the direct gap, so the index there is the real part of a complex one, which we haven't tested and which can change fast with the wavelength. The mean index rises by 0.1353 from 656 to 486 nm, for an Abbe number of 9.1, which doesn't count, since the crystal absorbs at or near those wavelengths.", "The mean indices, the absorption, its onsets and the efficiency are from n and k averaged over the three principal polarisations, whose permittivities are the eigenvalues of the complex tensor. The electronic permittivity is the mean of those eigenvalues in the static limit, and so needn't be the mean index squared. At 589 nm the three polarisations have indices of 1.61, 1.62 and 3.51, and coefficients 4πk/λ of 30, 6.6 and 12 per μm. Where the polarisations differ much, a real film or powder can be far from their mean, depending on its grains' size and orientation.", "Sunlight (AM1.5G) offers 48.1 mA/cm² above the band gap of 1.00 eV, of which a film 500 nm thick on a mirror, with no reflection at its front, absorbs 47.2. With only the radiative loss of a perfect absorber with that gap, a film's efficiency would be 30.9%.", "The HSE06 gap to which the spectrum is moved is itself unsure. Another state of the electrons lies only 0.2 meV per atom above the one that is taken, and has a gap of about 0.9 eV, so the shift hangs on a very small difference in energy.", "The remaining notes are on the crystal's structure and ground state.", "The magnetic order is undecided, since the lowest states are too close to rank with confidence."]}, "run_times": {"this_property": ["HSE06 single point with band energies, 2 runs (34 atoms, 24 k-points, bands at 6 k-points, spin-polarised): 88 s to 2.0 min each on 32 vCPUs (AMD EPYC).", "PBEsol+U single point, 2 runs (34 atoms, 12 k-points, spin-polarised): 23 to 34 s each on 4 vCPUs (AMD EPYC).", "PBEsol+U search for the lowest filling of the orbitals (34 atoms, 12 k-points, spin-polarised, light settings): 4.8 min on 4 vCPUs (AMD EPYC).", "r²SCAN+U single point with independent-particle optics (34 atoms, 80 k-points, 40-point k-mesh for the optics, 327 bands, k·p interpolation between the k-points, spin-polarised): 2.0 min on 16 vCPUs (AMD EPYC).", "r²SCAN+U single point with independent-particle optics (34 atoms, 80 k-points, 1 k-point for the optics, 114 empty bands, spin-polarised): 95 s on 16 vCPUs (AMD EPYC).", "Together these used 3.2 vCPU-hours.", "Of these, the runs added for a hybrid functional (methods run: HSE06, PBEsol+U) used 2.2 vCPU-hours.", "Of these, the runs added for an absorption spectrum (methods run: r²SCAN+U) used 58 vCPU-minutes.", "A calculation may also rest on runs that weren't added for it."]}}